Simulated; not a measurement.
{"formula": "InAl3As4", "space_group": "P-43m", "property": "a dopant's or impurity's charge states, levels and formation energy", "of": {"defect": "interstitial Pd"}, "series": ["Guests between the atoms in InAl3As4 (P-43m)", "Pd between the atoms in different crystals"], "results": {"r²SCAN": {"method": {"name": "r²SCAN supercell at one k-point, searched from several starting structures in PBEsol, corrected for its size, and set against HSE06's band edges, with the energies of the states that are stable or nearly so from a larger supercell of 96 atoms", "program": "VASP 6.6.1 for the supercells and the alignment of the band edges, and our DFT code for the host's permittivities, gap in HSE06 and competing phases, with our own scripts for the search, the relaxations and the size correction", "known_error": "As it's run here, against 10 measured levels of interstitials (all in Si or Ge), this method was 0.08 eV off on average, or 7% of the gap (18% at worst), where guessing mid-gap is 27% off. Any that it didn't find in the gap (2) count as at its edge. That passed our mark. As it's run here, against 33 measured levels of 4d and 5d metals on a site (21 in Si or Ge), this method was 0.18 eV off on average, or 14% of the gap (35% at worst), and mostly too high, where guessing mid-gap is 26% off. Any that it didn't find in the gap (5) count as at its edge. That passed our mark. The tests of the method as it's run here weren't blind: the calculation, and our rules for which values count, were refined after results on those cases had been seen, though nothing was fitted to them. Formation energies were checked only for 8 interstitial 3d metals in Si, and were 0.43 eV (16%) from measured ones on average, and mostly too low.", "formation_energies": "They are VASP's, all lowered by 0.03 eV, which is our DFT code's difference from it on single points at a charge of 0, each with its own elements. That is because VASP's PAW files here are lighter."}, "values": {"host_band_gap_in_HSE06_eV": 2.15, "stable_charges": [1, 0], "transition_levels": [{"charges": "+1/0", "above_valence_band_eV": 0.19, "below_conduction_band_eV": 1.96}], "formation_energy_with_fermi_level_at_valence_band_top_eV": {"+1": 1.38, "0": 1.57, "-1": 4.02, "-2": 6.51}, "formation_energy_with_fermi_level_in_mid_gap_eV": 1.57, "growth_for_these_energies": {"favours_the_defect": "most", "chemical_potentials_from_elements_at_0_K_eV": {"Pd": -0.75}, "in_equilibrium_with": ["the phases into which the crystal would decompose, in its place", "solid PdAs₂ from the Materials Project", "solid AlAs from the Materials Project", "solid PdAl from the Materials Project"]}, "unpaired_electrons": {"+1": 1, "0": 0}, "capture_of_a_carrier": {"charge_before": 1, "captures": "electron", "zero_phonon_line_eV": 1.96, "relaxation_energy_eV": 0.25, "mean_phonon_energy_meV": null, "huang_rhys_factor": null, "classical_barrier_to_nonradiative_capture_eV": null, "emission_peak_if_radiative_eV": 1.71, "emission_width_at_300_K_eV": 0.28}}, "bader_charges": {"method": "Bader's partition of r²SCAN's density in our DFT code, on VASP's structures and spins, in units of e. They are usually much smaller than formal charges.", "by_the_cell's_charge": {"+1": {"guest": -0.42, "nearest_neighbours": [{"element": "In", "count": 1, "mean_charge": 0.83, "in_the_perfect_crystal": 0.83}, {"element": "Al", "count": 3, "mean_charge": 2.1, "in_the_perfect_crystal": 2.09}, {"element": "As", "count": 4, "mean_charge": -1.6, "in_the_perfect_crystal": -1.78}]}, "0": {"guest": -0.44, "nearest_neighbours": [{"element": "In", "count": 2, "mean_charge": 0.83, "in_the_perfect_crystal": 0.83}, {"element": "Al", "count": 4, "mean_charge": 2.1, "in_the_perfect_crystal": 2.09}, {"element": "As", "count": 4, "mean_charge": -1.69, "in_the_perfect_crystal": -1.78}]}}}, "second_code": {"method": "Our DFT code repeated the stable states in r²SCAN as single points on VASP's structures and spins, with its own PAW files and its own energies of the elements. It then searched each for a lower electronic state, with the spin free and the atoms held. The structures, the band edges, any change in a larger supercell and any hydrogen-like estimate are taken from the first calculation, so those aren't checked.", "levels_above_valence_band": {"(+1/0)": {"VASP_eV": 0.19, "dft_eV": 0.19, "difference_as_percent_of_the_gap": -0.2}}, "formation_energy_from_the_elements_in_mid_gap": {"VASP_eV": 0.85, "dft_eV": 0.82, "difference_as_percent": -3.1}, "search_by_charge": {"+1": "It found no state more than 0.05 eV lower.", "0": "It found no state more than 0.05 eV lower."}}, "g0w0": {"method": "Our DFT code ran G₀W₀ from r²SCAN, without spin–orbit coupling, on the host's own cell, with a k-mesh of 3×3×3, and on the defect's closed shells, with the supercell's 48 sites and one k-point. A closed shell's quasiparticle gives the level with the atoms held, and our own code corrects that for the cell's size, taking its charge as a point. VASP's energy of the relaxation that follows is added where an electron leaves, and subtracted where one arrives. A level that takes several electrons at once is the mean of its steps. These levels weren't converged in the cell's size or checked against measurements, and a d or f level can depend strongly on the functional from which G₀W₀ starts.", "host's_gap_eV": 2.34, "levels": {"(+1/0)": {"r²SCAN's_level_as_percent_of_HSE06's_gap": 9, "G₀W₀'s_level_above_its_valence_band_eV": 0.16, "as_percent_of_its_gap": 7, "steps": [{"from_charge": 0, "to_charge": 1, "G₀W₀'s_level_with_the_atoms_held_eV": -0.08, "r²SCAN's_relaxation_energy_eV": 0.29, "change_in_a_larger_supercell_eV": -0.04}]}}}}, "HSE06": {"method": {"name": "HSE06 supercell at one k-point, with the atoms relaxed from where r²SCAN left them after a search in PBEsol, and corrected for its size, with r²SCAN's changes of energy in a larger supercell of 96 atoms", "program": "Our DFT code, after the semilocal runs in VASP 6.6.1, with our own scripts for the search, the relaxations and the size correction", "known_error": "As it's run here, against 9 measured levels of interstitials (all in Si or Ge), this method was 0.13 eV off on average, or 12% of the gap (28% at worst), where guessing mid-gap is 26% off. Any that it didn't find in the gap (2) count as at its edge. That missed our pass mark, since it lacked over a fifth of the levels. It gave no value for 1 more. As it's run here, against 33 measured levels of 4d and 5d metals on a site (21 in Si or Ge), this method was 0.12 eV off on average, or 10% of the gap (32% at worst), and mostly too high, where guessing mid-gap is 26% off. Any that it didn't find in the gap (6) count as at its edge. That passed our mark. The tests of the method as it's run here weren't blind: the calculation, and our rules for which values count, were refined after results on those cases had been seen, though nothing was fitted to them."}, "values": {"host_band_gap_eV": 2.15, "stable_charges": [1, 0], "transition_levels": [{"charges": "+1/0", "above_valence_band_eV": 0.08, "below_conduction_band_eV": 2.07}]}}, "DD-RSH-CAM": {"method": {"name": "DD-RSH-CAM supercell at one k-point, with the atoms relaxed from where r²SCAN left them after a search in PBEsol, and corrected for its size, with r²SCAN's changes of energy in a larger supercell of 96 atoms", "program": "Our DFT code, after the semilocal runs in VASP 6.6.1, with our own scripts for the search, the relaxations and the size correction", "known_error": "As it's run here, against 9 measured levels of interstitials (all in Si or Ge), this method was 0.23 eV off on average, or 20% of the gap (54% at worst), and mostly too high, where guessing mid-gap is 26% off. Any that it didn't find in the gap (2) count as at its edge. That missed our pass mark, since it lacked over a fifth of the levels. It gave no value for 1 more. As it's run here, against 31 measured levels of 4d and 5d metals on a site (21 in Si or Ge), this method was 0.17 eV off on average, or 13% of the gap (32% at worst), and mostly too high, where guessing mid-gap is 25% off. Any that it didn't find in the gap (6) count as at its edge. That passed our mark. It gave no value for 2 more. The tests of the method as it's run here weren't blind: the calculation, and our rules for which values count, were refined after results on those cases had been seen, though nothing was fitted to them."}, "values": {"host_band_gap_eV": 2.26, "stable_charges": [1, 0], "transition_levels": [{"charges": "+1/0", "above_valence_band_eV": 0.17, "below_conduction_band_eV": 2.08}], "capture_of_a_carrier": {"charge_before": 1, "captures": "electron", "zero_phonon_line_eV": 2.08, "relaxation_energy_eV": 0.24, "mean_phonon_energy_meV": null, "huang_rhys_factor": null, "classical_barrier_to_nonradiative_capture_eV": null, "emission_peak_if_radiative_eV": 1.85, "emission_width_at_300_K_eV": 0.27}}}}, "formation_energy_from_the_elements_in_mid_gap": {"about": "The guest comes from its element at 0 K, and any atom that it replaces returns to its own, so no compound limits their chemical potentials. The Fermi level is in the middle of HSE06's gap, and each method has its own lowest charge there. The elements have r²SCAN's structures and magnetic orders in each method, but for weak moments and moves worth under 0.05 eV, and any change that r²SCAN found in a larger supercell is added in each. Unless it's noted otherwise, the r²SCAN and rev-vdW-DF2 values are VASP's, shifted by our DFT code's difference from it on single points in r²SCAN. The HSE06 value comes from the same code and supercells as its levels, with no dispersion forces. The rev-vdW-DF2 value comes from single points in VASP on r²SCAN's structures and spins, at each charge within 0.5 eV of the lowest in r²SCAN. HSE06's and rev-vdW-DF2's formation energies haven't been checked against measurements. HSE06's value rests on elemental Pd, and a hybrid is poorly suited to a metal with partly filled d bands.", "r²SCAN": {"program": "VASP, shifted towards our DFT code", "charge": 0, "energy_eV": 0.82}, "HSE06": {"program": "our DFT code", "charge": 0, "energy_eV": 0.37, "by_charge_with_fermi_level_at_valence_band_top_eV": {"+1": 0.29, "0": 0.37}}, "rev-vdW-DF2": {"program": "VASP, shifted towards our DFT code", "charge": 0, "energy_eV": 0.76}, "agreement": {"on_the_sign": "they agree", "spread_eV": 0.45, "spread_as_percent_of_the_mean_size": 69}}, "explaining_quantities": {"about": "These are for the first supercell, and the charges that came out stable, except those whose energy is only an estimate. Each functional relaxes from the last one's structure, and stops once it's predicted to gain under 8 meV more (16 in r²SCAN, after its first step), so distances may be a few hundredths of an Å off its own minimum, or still the last one's. One k-point can split bonds that should be equal, by as much as 6% for a soft centre in a narrow gap, and so a splitting of that size doesn't show a real distortion. A guest's move off its site may be false too. Orbitals are Kohn–Sham ones at the supercell's one k-point, which misses the band edges, and count from that functional's own valence-band top with no correction for the cell's charge, so they aren't transition levels. The nearest atoms needn't all be bonded.", "host_band_edges_on_r²SCAN's_structure_with_the_mean_potentials_aligned": {"r²SCAN": {"valence_band_top_eV": 0.0, "conduction_band_bottom_eV": 1.87}, "HSE06": {"valence_band_top_eV": -0.21, "conduction_band_bottom_eV": 1.94}}, "host_static_permittivity_in_r²SCAN_principal_values": [11.2, 11.2, 11.2], "r²SCAN": {"moments_and_shares": "within VASP's atomic spheres", "by_charge": {"+1": {"no_atom_moved_in_this_functional": true, "nearest_atoms_Å": {"Al": [2.54, 2.56, 2.57], "As": [2.72, 2.75, 2.76, 2.93, 3.11, 3.16], "In": [2.78]}, "largest_move_of_a_host_atom_Å": 0.17, "the_cell's_moment_μB": 1, "moment_on_the_guest_μB": 0.33, "highest_filled_orbital": {"eV": -0.03, "percent_on_the_guest": 44}, "lowest_empty_orbital": {"eV": 0.26, "percent_on_the_guest": 46}}, "0": {"no_atom_moved_in_this_functional": true, "nearest_atoms_Å": {"As": [2.64, 2.65, 2.65, 2.65], "Al": [2.82, 2.83, 2.86, 2.86], "In": [2.91, 2.91]}, "largest_move_of_a_host_atom_Å": 0.12, "the_cell's_moment_μB": 0, "highest_filled_orbital": {"eV": -0.06, "percent_on_the_guest": 35}, "lowest_empty_orbital": {"eV": 2.15, "percent_on_the_guest": 17}}}}, "HSE06": {"moments_and_shares": "Hirshfeld's and Voronoi's, in our DFT code", "by_charge": {"+1": {"nearest_atoms_Å": {"Al": [2.55, 2.57, 2.58], "As": [2.72, 2.77, 2.77, 2.93, 3.1, 3.14], "In": [2.8]}, "largest_move_of_a_host_atom_Å": 0.17, "the_cell's_moment_μB": 1, "moment_on_the_guest_μB": 0.36, "highest_filled_orbital": {"eV": -0.17, "percent_on_the_guest": 20}, "lowest_empty_orbital": {"eV": 0.64, "percent_on_the_guest": 32}}, "0": {"nearest_atoms_Å": {"As": [2.63, 2.64, 2.65, 2.65], "Al": [2.83, 2.83, 2.88, 2.88], "In": [2.91, 2.92]}, "largest_move_of_a_host_atom_Å": 0.11, "the_cell's_moment_μB": 0, "highest_filled_orbital": {"eV": -0.14, "percent_on_the_guest": 16}, "lowest_empty_orbital": {"eV": 2.49, "percent_on_the_guest": 6}}}}, "DD-RSH-CAM": {"moments_and_shares": "Hirshfeld's and Voronoi's, in our DFT code", "by_charge": {"+1": {"nearest_atoms_Å": {"Al": [2.55, 2.57, 2.58], "As": [2.72, 2.77, 2.77, 2.93, 3.1, 3.13], "In": [2.81]}, "largest_move_of_a_host_atom_Å": 0.17, "the_cell's_moment_μB": 1, "moment_on_the_guest_μB": 0.41, "highest_filled_orbital": {"eV": -0.27, "percent_on_the_guest": 14}, "lowest_empty_orbital": {"eV": 0.94, "percent_on_the_guest": 35}}, "0": {"nearest_atoms_Å": {"As": [2.63, 2.64, 2.64, 2.65], "Al": [2.84, 2.84, 2.88, 2.88], "In": [2.91, 2.92]}, "largest_move_of_a_host_atom_Å": 0.11, "the_cell's_moment_μB": 0, "highest_filled_orbital": {"eV": -0.2, "percent_on_the_guest": 13}, "lowest_empty_orbital": {"eV": 2.59, "percent_on_the_guest": 5}}}}}, "structure": {"host": {"relaxed_in": "r²SCAN", "relaxed_by": "our DFT code", "cell": {"a": 5.781}, "sites": [["In", "1a", 0, 0, 0], ["Al", "3c", 0, 0.5, 0.5], ["As", "4e", 0.2605, 0.2605, 0.2605]], "starting_structure": "an ordered model of a disordered alloy, made by putting other elements into a structure from the Materials Project or the Crystallography Open Database and relaxing it with the learned potential PET-OMat"}, "defect_in_r²SCAN": {"supercell_vectors_Å": [[-5.781, -5.781, 5.781], [-5.781, 5.781, 5.781], [-5.781, 0.0, -11.561]], "the_16_nearest_atoms_from_the_guest_by_charge_Å": {"+1": [["Al", -1.44, 1.43, -1.53], ["Al", -1.36, -1.67, 1.38], ["Al", 1.66, 1.39, 1.39], ["As", 0.09, -0.07, 2.72], ["As", -2.75, -0.07, 0.0], ["As", 0.07, 2.76, -0.01], ["In", 1.63, -1.67, -1.52], ["As", 0.01, -0.05, -2.93], ["As", 3.11, -0.07, 0.0], ["As", 0.06, -3.16, -0.01], ["Al", -1.32, 1.32, 4.24], ["Al", -4.24, 1.32, 1.38], ["Al", -1.33, 4.24, 1.38], ["As", -2.68, 2.68, 2.72], ["In", -4.23, -1.62, -1.5], ["In", 1.59, 4.24, -1.52]], "0": [["As", 1.45, -1.56, 1.56], ["As", -1.45, 1.59, 1.55], ["As", -1.45, -1.55, -1.59], ["As", 1.44, 1.58, -1.58], ["Al", 0.0, -2.82, -0.02], ["Al", 0.01, 0.03, 2.83], ["Al", -0.02, 0.03, -2.86], ["Al", 0.0, 2.86, -0.01], ["In", -2.91, 0.02, -0.02], ["In", 2.91, 0.02, -0.01], ["As", -1.36, -1.46, 4.24], ["As", -1.36, -4.25, 1.47], ["As", 1.36, -4.26, -1.5], ["As", 1.39, 1.52, 4.24], ["As", 1.36, -1.46, -4.28], ["As", 1.38, 4.27, 1.48]]}}}, "notes": {"on all the methods": ["Charges from +4 to −2 were calculated, in a supercell of 48 atoms whose images lie 10.0 Å apart. There, at one mean-value k-point, away from Γ, VASP relaxed 146 defect structures with PBEsol, and then, with r²SCAN, the best at each charge that the defect held. A relaxation stops, often at its first step in the second functional, once it is predicted to gain under 4 meV more in the first or 8 meV in the second (16 after its first step), and that gain is counted. One that runs out of steps may have up to 50 meV left. The size correction (after Kumagai and Oba) uses a static permittivity of 11.2. Of the structures in PBEsol, 96 began from random places, at charges of +2, +1, 0 and −1, and one of these came to no usable end. An earlier best structure at each such charge was also relaxed further in PBEsol, towards a tolerance of 0.2 meV. Where PBEsol left other forms near the best there, the lowest few were relaxed in r²SCAN too. Last, six in PBEsol began from the best structure of a nearby charge. That stage, with its finds carried to nearby charges, lowered the first supercell's own state by 0.11 eV at −1. Since the first supercell's size can decide between close structures, two more of them, at a charge of 0, were relaxed in r²SCAN in a larger one too. No clearly lower state came of that.", "Only its likeliest places and some random ones were calculated, so a lower one may have been missed.", "A guest that takes a host atom's site, and leaves that atom between the others, can count as this defect too, but the search often misses such forms. The values aren't compared with those of the two as separate defects, which may cost less.", "Only the nearest neighbours are listed, so longer bonds may be left out.", "Every value leaves out spin–orbit coupling, which in r²SCAN narrows the host's gap by 0.10 eV (5%).", "The host was relaxed with its symmetry kept. On a coarser k-mesh that both codes took, VASP's gap with the supercell's PAW files differs from our DFT code's in HSE06 by +0.001 eV (+0.0%), and in DD-RSH-CAM by +0.015 eV (+0.7%).", "DD-RSH-CAM's share of exact exchange comes from the electronic permittivity in r²SCAN, and wasn't made self-consistent. Fitted to the screening in the random-phase approximation on r²SCAN's bands, its inverse range is 1.19 Å⁻¹.", "The search can still miss a lower structure. In 91 settled defects of a random sample, twelve further random starting structures at each charge that they held lowered the least energy at some Fermi level by over 0.1 eV in 11, in r²SCAN's first supercell. The median of those falls was 0.4 eV (17% of the gap), and the largest 1.9 eV. Counting unstable charges too, 27 of 424 states fell by over 0.1 eV. This record's search had one more round than was tested there, and how often that still misses a structure wasn't measured.", "At a charge of −1, the search's last stage replaced its earlier state, for a gain of under 0.5 eV. That earlier state could still be the lower in a larger supercell or a hybrid.", "To scale any error here, 0.1 eV is 4.6% of this crystal's gap in HSE06. The tests and other runs of ours that the methods' notes cite mostly used earlier builds of the programs."], "on r²SCAN": ["Aligned by the mean electrostatic potential, HSE06's valence-band top lies 0.21 eV below r²SCAN's, and its conduction-band bottom 0.07 eV above r²SCAN's, whose gap is 1.87 eV with the supercell's settings. Unless it is said below, a deep level stays put while those edges move, so its depth changes by that edge's shift.", "With r²SCAN, VASP also relaxed the states that are stable or nearly so in a larger supercell, of 96 atoms whose images lie 14.2 Å apart, and corrected them likewise. That changed their energies by +0.01 eV at +1, −0.03 eV at 0 and +0.05 eV at −1. One more state was run in that cell, but at a charge of +2, a carrier that was held in the first cell didn't stay localised there by our test, which can be too strict, so its energy is less sure. The results include those changes, while the structures and the relaxation that follows a capture are the first cell's. Any other charge takes the change of the nearest one that was repeated. Counting from the valence-band top, the first cell alone gave (+1/0) at 0.24 eV.", "No negative state was found to be stable in the gap (though the crossing (0/−1) lies only 0.30 eV inside the conduction band).", "At a charge of +1, with one unpaired electron and 46% of the atoms' spin on one Pd, it has 3 Al at 2.54 to 2.57 Å, 4 As at 2.72 to 2.93 Å and 1 In at 2.78 Å. At a charge of 0, it has 4 As at 2.65 Å, 4 Al at 2.82 to 2.86 Å and 2 In at 2.91 Å.", "At a charge of −2 it or the atoms near it can rearrange, but the best such structure that was found misses being stable by 0.64 eV where it comes nearest: it has 3 Al at 2.42 to 2.50 Å, 1 In at 2.58 Å and 3 As at 2.62 Å, and one Al atom has moved 1.0 Å towards it.", "These energies put the crystal 11 meV per atom above its competing phases of other formulas, which is within the functional's error, so it is taken as level with them, which narrows the chemical potentials' range or fixes them. From its element at 0 K, whatever else that would form, it costs 0.75 eV less.", "At a charge of +1 the defect can capture an electron from the conduction-band bottom, which frees 1.96 eV. The atoms then rearrange, by 25.9 amu^½ Å in mass-weighted distance, and give 0.25 eV to phonons, so the emission peaks at 1.71 eV. Of that relaxation, 0.04 eV is the correction for the cell's size, mostly for the ions' polarisation beyond it. The motion and its forces are only those within the cell. An atom moves by 1.5 Å or more, even to the nearest copy of the final structure. Any error in HSE06's gap passes into these energies. One pair of parabolas doesn't describe so long a move, so the phonons' energy, the Huang–Rhys factor and the barrier can't be trusted. This isn't the light of a transition within Pd's own d or f shells, which wasn't calculated. In our tests of an earlier version of this method in GaN, emission peaks were 0.15 to 0.9 eV too low, or 4 to 26% of its gap.", "Where Pd has a partly filled d or f shell, its levels are less sure, since r²SCAN misplaces such a shell.", "These numbers aren't settled, and are only for information. With the Fermi level at the valence-band top, the formation energy came out at 3.35 eV at a charge of +4 and 2.06 eV at +3.", "At a charge of +2 and −1, where it isn't stable, the last carriers may be the band's own, which only so small a cell holds near the defect. The level (+1/0) lies inside r²SCAN's own valence band, and would leave the gap if it moved with that edge to HSE06's.", "The chemical potentials rest on energies at 0 K in r²SCAN, by our DFT code, of the elements, the host and any competing phases, each relaxed within its symmetry and searched for lower magnetic states in small cells. Those phases were picked from lists of known and predicted crystals by earlier calculations and learned potentials' estimates, so one may have been missed. Unmeasured cells that seem to be only the host with a little of the guest weren't counted."], "on HSE06": ["Our DFT code then relaxed the perfect cell and eight of the defect's structures in HSE06, on the same lattice. The perfect cell's atoms moved by up to 0.01 Å, which gained 0.00 eV, and the defect's structures were given the same moves beforehand. The valence-band top and the gap of 2.15 eV are HSE06's by our DFT code for the crystal's own cell, whose atoms were relaxed likewise, but on a k-mesh and with its symmetry kept. That hardly changed the gap.", "At each structure's end our DFT code searched for a lower electronic state, with the net spin free. The atoms were held in that search, so it can miss a state that is lower only once they have moved. For the states that count it found none more than 0.03 eV lower.", "With r²SCAN, VASP also relaxed the states that are stable or nearly so in a larger supercell, of 96 atoms whose images lie 14.2 Å apart, and corrected them likewise. That changed their energies by +0.01 eV at +1, −0.03 eV at 0 and +0.05 eV at −1. One more state was run in that cell, but at a charge of +2, a carrier that was held in the first cell didn't stay localised there by our test, which can be too strict, so its energy is less sure. HSE06 wasn't run in that cell, and its energies at those charges are given the same changes. Any other charge takes the change of the nearest one that was repeated.", "As the Fermi level rises through the gap, the defect's charge goes from +1 to 0. (+1/0) lies 0.08 eV above the valence-band top and 2.07 eV below the conduction-band bottom. No negative state was found to be stable in the gap (though the crossing (0/−1) lies only 0.30 eV inside the conduction band).", "Counting from the valence-band top, the study from r²SCAN's energies, in the same gap, has (+1/0) at 0.19 eV.", "At a charge of +1, with one unpaired electron and 36% of the atoms' spin on one Pd, it has 3 Al at 2.55 to 2.58 Å, 5 As at 2.72 to 3.10 Å and 1 In at 2.80 Å. At a charge of 0, it has 4 As at 2.64 Å, 4 Al at 2.83 to 2.88 Å and 2 In at 2.92 Å.", "At a charge of −2 it can rearrange, but the best such structure that was found misses being stable by 0.76 eV where it comes nearest: it has 3 Al at 2.41 to 2.50 Å, 1 In at 2.59 Å and 3 As at 2.60 Å, and one Al atom has moved 1.0 Å towards it.", "The defect's own relaxation in HSE06 gained 0.02 eV at +4, 0.01 eV at +3, 0.01 eV at +2, 0.01 eV at +1, 0.01 eV at 0, 0.01 eV at −1 and 0.03 eV at −2.", "Where Pd has a partly filled d or f shell, its levels are less sure, since its starting structures and spins come from semilocal functionals, and a hybrid too can misplace such a shell.", "The level (+1/0) lies so near the valence-band top that the charge +1 may not be stable."], "on DD-RSH-CAM": ["Our DFT code then relaxed the perfect cell and eight of the defect's structures in DD-RSH-CAM, on the same lattice. The perfect cell's atoms hardly moved. The valence-band top and the gap of 2.26 eV are DD-RSH-CAM's by our DFT code for the crystal's own cell, whose atoms were relaxed likewise, but on a k-mesh and with its symmetry kept. That hardly changed the gap. DD-RSH-CAM's share of exact exchange falls from 100% at short range to 11% at long range, which is the inverse of the crystal's electronic permittivity, and is half way between at 0.4 Å.", "At each structure's end our DFT code searched for a lower electronic state, with the net spin free. The atoms were held in that search, so it can miss a state that is lower only once they have moved. For the states that count it found none more than 0.03 eV lower.", "With r²SCAN, VASP also relaxed the states that are stable or nearly so in a larger supercell, of 96 atoms whose images lie 14.2 Å apart, and corrected them likewise. That changed their energies by +0.01 eV at +1, −0.03 eV at 0 and +0.05 eV at −1. One more state was run in that cell, but at a charge of +2, a carrier that was held in the first cell didn't stay localised there by our test, which can be too strict, so its energy is less sure. DD-RSH-CAM wasn't run in that cell, and its energies at those charges are given the same changes. Any other charge takes the change of the nearest one that was repeated.", "As the Fermi level rises through the gap, the defect's charge goes from +1 to 0. (+1/0) lies 0.17 eV above the valence-band top and 2.08 eV below the conduction-band bottom. No negative state was found to be stable in the gap (though the crossing (0/−1) lies only 0.22 eV inside the conduction band).", "Counting from the valence-band top, the study from r²SCAN's energies, in HSE06's gap of 2.2 eV, has (+1/0) at 0.19 eV. That puts (+1/0) 1.96 eV below HSE06's conduction-band bottom.", "At a charge of +1, with one unpaired electron and 42% of the atoms' spin on one Pd, it has 3 Al at 2.55 to 2.58 Å, 5 As at 2.72 to 3.10 Å and 1 In at 2.81 Å. At a charge of 0, it has 4 As at 2.64 Å, 4 Al at 2.84 to 2.88 Å and 2 In at 2.91 Å.", "At a charge of −2 it can rearrange, but the best such structure that was found misses being stable by 0.71 eV where it comes nearest: it has 3 Al at 2.41 to 2.50 Å, 1 In at 2.59 Å and 3 As at 2.60 Å, and one Al atom has moved 1.0 Å towards it.", "The defect's own relaxation in DD-RSH-CAM gained 0.01 eV at +4, 0.01 eV at +3, 0.01 eV at +2, 0.01 eV at +1, 0.01 eV at 0, 0.02 eV at −1 and 0.02 eV at −2.", "At a charge of +1 the defect can capture an electron from the conduction-band bottom, which frees 2.08 eV. The atoms then rearrange, by 25.9 amu^½ Å in mass-weighted distance, and give 0.24 eV to phonons, so the emission peaks at 1.85 eV. Of that relaxation, 0.04 eV is the correction for the cell's size, mostly for the ions' polarisation beyond it. The motion and its forces are only those within the cell. An atom moves by 1.5 Å or more, even to the nearest copy of the final structure. Any error in DD-RSH-CAM's gap passes into these energies. One pair of parabolas doesn't describe so long a move, so the phonons' energy, the Huang–Rhys factor and the barrier can't be trusted. This isn't the light of a transition within Pd's own d or f shells, which wasn't calculated. This hybrid's light, as it's calculated here, wasn't checked against measurement.", "Where Pd has a partly filled d or f shell, its levels are less sure, since its starting structures and spins come from semilocal functionals, and a hybrid too can misplace such a shell."]}, "run_times": ["HSE06 single point, with a search for lower states, in our DFT code (48 atoms): 190 s on 8 vCPUs (AMD EPYC).", "HSE06 relaxation, with a search for lower states, in our DFT code, 9 runs (48 to 49 atoms): 118 to 664 s each on 8 vCPUs (AMD EPYC, Intel Xeon).", "HSE06 band edges of the host in our DFT code, 2 runs (8 atoms): 23 to 24 s each on 16 vCPUs (Intel Xeon).", "HSE06 relaxation of the host's own cell in our DFT code (8 atoms): 13 s on 8 vCPUs (AMD EPYC).", "DD-RSH-CAM single point, with a search for lower states, in our DFT code, 2 runs (48 to 49 atoms): 113 to 425 s each on 8 vCPUs (Intel Xeon).", "DD-RSH-CAM relaxation, with a search for lower states, in our DFT code, 10 runs (48 to 49 atoms): 200 to 1,621 s each on 8 vCPUs (AMD EPYC, Intel Xeon).", "DD-RSH-CAM band edges of the host in our DFT code, 2 runs (8 atoms): 14 to 15 s each on 16 vCPUs (AMD EPYC).", "DD-RSH-CAM relaxation of the host's own cell in our DFT code (8 atoms): 19 s on 8 vCPUs (AMD EPYC).", "HSE06 single point of a reference in our DFT code (1 atoms): 12 s on 8 vCPUs (AMD EPYC).", "r²SCAN single point, with a search for lower states, in our DFT code, 3 runs (48 to 49 atoms): 35 to 112 s each on 8 vCPUs (AMD EPYC, Intel Xeon).", "r²SCAN single point of a reference in our DFT code (1 atoms): 3 s on 8 vCPUs (AMD EPYC).", "G₀W₀ of the host in our DFT code (8 atoms): 47 s on 16 vCPUs (Intel Xeon).", "G₀W₀ of a doped supercell in our DFT code (49 atoms): 51 s on 16 vCPUs (Intel Xeon)."]}